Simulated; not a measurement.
{"formula": "TiCoAl2", "space_group": "Cmcm", "property": "plasma frequency and Fermi velocity", "method": {"name": "r²SCAN", "program": "The DFT code and BoltzTraP2 26.3.1", "known_error": "In our tests on 28 metals, its plasma frequencies missed the measured ones by 13% in the median and were mostly too high, most of all in the magnets Fe and FeSn, at 1.7 and 2.6 times the measured."}, "notes": ["BoltzTraP2 interpolated the bands from 310 irreducible k-points. The sums over the Fermi surface are at 300 K, without spin–orbit coupling. The plasma frequency is Drude's, unscreened. All electrons are taken to have one mean free path λ, which isn't calculated. Correlations that make electrons heavier are left out.", "The remaining notes are on the crystal's structure and ground state.", "r²SCAN puts the magnetic metals Cr, Fe and Co too low in energy beside many of their compounds, so one that has been made can seem unstable, most of all where that element is among its competing phases."], "caution": "The crystal's structure or ground state is in some doubt; see the notes after the results.", "structure": {"cell": {"a": 3.976, "b": 9.02, "c": 6.36}, "sites": [["Ti", "4c", 0, 0.0664, 0.25], ["Co", "4c", 0, 0.8056, 0.25], ["Al", "8f", 0, 0.3546, 0.0463]], "relaxed_in": "r²SCAN", "starting_structure": "a calculated one from the Alexandria database"}, "values": {"plasma_frequency_eV": 3.64, "rms_fermi_velocity_1e5_m_per_s": 3.67, "resistivity_times_mean_free_path_1e-16_ohm_m2": 14.6, "lowest_plasma_frequency_eV": 2.84, "highest_plasma_frequency_eV": 4.08, "resistivity_times_mean_free_path_along_best_axis_1e-16_ohm_m2": 11.9, "resistivity_times_mean_free_path_along_worst_axis_1e-16_ohm_m2": 20.8}, "ground_state": {"method": "r²SCAN", "program": "dft", "energy_above_hull_meV_per_atom": 103, "magnetic_order": "none"}, "notes_on_the_results": {"notes": ["The plasma frequency is 4.08 eV along a, 3.88 along b and 2.84 along c, with a root mean square of 3.64. On their own k-mesh, these sums have 0.54 states per eV and atom at the Fermi level.", "The resistivity times λ is 11.9 × 10⁻¹⁶ Ω m² along a, 13.7 along b and 20.8 along c, with a harmonic mean of 14.6.", "The remaining notes are on the crystal's structure and ground state.", "Another structure of this formula, one from Alexandria in space group P4/mmm, lies 52 meV per atom below the crystal."]}, "run_times": {"this_property": ["r²SCAN single point with band energies (8 atoms, 360 k-points, bands at 120 k-points): 20 s on 4 vCPUs (Intel Xeon).", "r²SCAN single point with band energies, 2 runs (8 atoms, 360 k-points): 8 s (bands at 320 k-points) and 13 s (bands at 310 k-points) on 16 vCPUs (Intel Xeon).", "BoltzTraP2, band interpolation and Boltzmann transport, 2 runs (8 atoms, 7 bands): 4 s (120 irreducible k-points) and 6 s (310 irreducible k-points) on 4 vCPUs (AMD EPYC).", "Together these used 7.6 vCPU-minutes."]}}